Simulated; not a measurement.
{"formula": "Ba6NpO8", "space_group": "Fm-3m", "property": "magnetic ordering temperature, exchange couplings and magnons", "method": {"name": "r²SCAN+U (U = 1 eV on Np) fit to collinear orders' energies, with a classical Monte Carlo", "program": "The DFT code and UppASD 6.0.2", "known_error": "Our tests had too few crystals with such spins to give its error."}, "notes": ["These values belong to the calculated collinear order, which may well not be the real one, and another order would have others.", "The couplings are from the energies of collinear orders, with the relaxed crystal held. 4 runs were made, in cells of up to 30 atoms. The k-meshes have 25 to 27 points.", "The remaining notes are on the crystal's structure and ground state.", "The ground state's moments on neptunium are the spins alone, without the orbital moments that spin–orbit coupling brings. The real moments on neptunium, and their order, may be quite different, or they may vanish.", "With spin–orbit coupling a gap in r²SCAN+U is usually too narrow, so it needn't be nearer the real one than the gap without.", "r²SCAN+U can choose the wrong magnetic order, or give one to a crystal that really has none."], "caution": "The crystal's structure or ground state is in some doubt; see the notes after the results.", "values": {"curie_temperature_K": null}, "structure": {"cell": {"a": 10.918}, "sites": [["Ba", "24d", 0, 0.25, 0.25], ["Np", "4a", 0, 0, 0], ["O", "8c", 0.25, 0.25, 0.25], ["O", "24e", 0.2088, 0, 0]], "relaxed_in": "r²SCAN+U (U = 1 eV on Np)", "starting_structure": "a calculated one from the Alexandria database"}, "ground_state": {"method": "r²SCAN+U", "program": "dft", "energy_above_hull_meV_per_atom": 19, "magnetic_order": "ferromagnetic", "kind_of_order_is_decided_in_this_method": false}, "notes_on_the_results": {"notes": ["Because of the f moments of Np, none of the figures below is given as a value.", "They are fitted to E = −Σ J e·e over pairs of unit vectors, so a positive J favours parallel spins. There is 1 coupling, out to 7.7 Å, which takes in those of longer bonds. The fit misses the energies by 0.00 meV per spin, where those energies span 0.06 meV per spin. The spins are Np 3.0 μB, by the orders' net moments. Spin–orbit coupling is left out, and the functional describes the f moments of Np badly, so what follows may be far from the truth. One of the orders lies 0.06 meV per spin below the calculated order.", "No coupling reaches 0.01 meV, so its spins are as good as free, and there are no values.", "The remaining notes are on the crystal's structure and ground state.", "The magnetic order is undecided, since the lowest states are too close to rank with confidence. The spins lie 7.7 Å or more apart and hardly couple, so they would be paramagnetic at all but the lowest temperatures.", "The gap depends on the order: in r²SCAN+U and on the same k-points, another state, with opposed spins and no net moment, has a gap that is 0.06 eV wider."]}, "run_times": {"this_property": ["r²SCAN+U single point, 2 runs (30 atoms, 3×3×3 k-mesh, spin-polarised): 50 to 95 s each on 4 vCPUs (Intel Xeon).", "r²SCAN+U single point, 2 runs (30 atoms, 25 k-points, spin-polarised): 27 to 43 s each on 16 vCPUs (Intel Xeon).", "Together these used 28 vCPU-minutes."]}}